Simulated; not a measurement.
{"formula": "MnSi", "space_group": "P2_13", "property": "relaxed structure and ground state", "method": {"name": "revPBE", "program": "dft", "in_general": "The crystal is relaxed with density functional theory in a plane-wave PAW code, using revPBE, a GGA functional, with spin. DFT starts from a learned potential's guess (PET-MAD or PET-OMat) where that lies near the starting structure, and from the starting structure too where the guess goes far. A few collinear magnetic orders are tried wherever a moment survives, and the relaxation keeps the starting symmetry unless such an order lowers it. All this is at 0 K, for perfectly ordered crystals, without zero-point energy, spin–orbit coupling, a Hubbard U or long-range dispersion forces."}, "values": {"volume_Å3_per_atom": 11.68, "density_g_per_cm3": 5.9, "formation_energy_eV_per_atom": -0.432, "band_gap_eV": 0.0, "magnetic_order": "ferromagnetic", "net_spin_moment_μB_per_formula_unit": 0.99, "largest_atomic_spin_moment_μB": 1.01}, "structure": {"cell": {"a": 4.538}, "sites": [["Mn", "4a", 0.1137, 0.1137, 0.1137], ["Si", "4a", 0.4048, 0.4048, 0.4048]], "relaxed_in": "revPBE", "starting_structure": "a measured one from the Crystallography Open Database", "before_relaxation": {"space_group": "P2_13", "cell": {"a": 4.556}, "sites": [["Mn", "4a", 0.1119, 0.1119, 0.1119], ["Si", "4a", 0.4038, 0.4038, 0.4038]]}}, "measured": ["Measured at an unlisted temperature: a = 4.556 Å (Jørgensen and Rasmussen, Powder Diffraction, 1991; COD 9013972). The relaxed volume is 1.2% smaller. In the measured cell, the relaxed fractional coordinates put every atom within 0.02 Å of its measured place."], "notes_on_the_results": {"notes": ["Relaxed MnSi: space group P2_13, 8 atoms in the primitive cell, 11.68 Å³ per atom, 5.90 g/cm³", "Neighbours: Mn has 7 Si (1 at 2.29, 3 at 2.38 and 3 at 2.54 Å) and 6 Mn at 2.78 Å. Si has 7 Mn (1 at 2.29, 3 at 2.38 and 3 at 2.54 Å). The shortest Si–Si distance is 2.81 Å.", "Formation energy: −0.432 eV per atom, from α-Mn (space group I-43m, taken as ferrimagnetic, unlike the real metal) and Si (space group Fd-3m).", "Magnetism: ferromagnetic, with a net moment of 0.99 μB per formula unit (μ₀M = 0.496 T). The moments within atomic spheres, whose radii are about 0.4 of each atom's shortest bond and so grow with it, are Mn 1.01, Si −0.04 μB.", "This is the lowest state found from 14 collinear starts. On the structure relaxed from parallel spins, rougher runs with fewer k-points give the states these energies in meV per Mn, by the share of Mn–Mn pairs that are opposed: parallel, 0; 1/3 at 2.78 Å, 2/3 at 4.14 Å and 2/3 at 4.36 Å, +31; 1/3 at 2.78 Å, 1/3 at 4.14 Å and 2/3 at 4.36 Å, +34; 1/3 at 2.78 Å, 2/3 at 4.14 Å and 1/3 at 4.36 Å, +36. With each relaxed and with the full k-points, the best other state lies 29 meV per Mn higher. The list leaves out further states, from +41 up.", "Band gap (revPBE): none, so it is a metal. The density of states at the Fermi level, averaged over about 0.1 eV, is 0.49 per eV per atom. Its spin polarisation is 84%, in favour of the minority spin. It is a half-metal: the majority spin has a gap of 0.28 eV, with the Fermi level 0.06 eV above the gap's lower edge. But the average reaches an edge of that gap, so the polarisation isn't a half-metal's 100% in the other spin, and the crystal may only be near one."]}, "run_times": {"this_calculation": ["revPBE single point, 9 runs: from 2 s (8 atoms, 432 k-points, light settings) to 44 s (16 atoms, 6×6×6 k-mesh, spin-polarised, light settings) on 4 vCPUs, summing to 2.8 min.", "revPBE single point, 14 runs (16 atoms, spin-polarised): from 8 s to 3.0 min (both of those: 216 k-points, light settings) on 16 vCPUs (AMD EPYC), summing to 10 min.", "revPBE relaxation, 2 runs (8 atoms, 432 k-points, spin-polarised): 53 s (5 steps) and 1.7 min (7 steps) on 4 vCPUs.", "revPBE relaxation, 3 runs (16 atoms, spin-polarised, 5 steps): from 27 s (6×6×6 k-mesh) to 52 s (196 k-points) on 16 vCPUs (AMD EPYC), summing to 2.0 min.", "revPBE single point with band energies, 2 runs (8 atoms, 1,024 k-points, spin-polarised): 19 s (bands at 52 k-points) and 30 s (bands at 121 k-points) on 4 vCPUs (AMD EPYC).", "Together these used 3.7 vCPU-hours."]}}